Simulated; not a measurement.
{"material": "amorphous SiO₂/largely crystalline HfO₂ with an oxide layer of 75% Mg and 25% Ga", "family": "dipole layers between amorphous silica and largely crystalline hafnia", "design": {"dopant": "Ga", "codopant": "Mg", "share": 75}, "added_cations_1e14_per_cm2": {"Ga": 1.81, "Mg": 5.44}, "method": "Learned potentials made this structure. NEP89 quenched the two films, and PET-MAD relaxed them, and then, with every mass set to 25 u, melted the middle of the stack at 5000 K, held it at 3200 K for 4.5 ps, cooled it to 1400 K in 9 ps and then to 100 K, and relaxed it. r²SCAN at 500 eV (PAW, Γ point, dipole correction) then relaxed it for up to 12 steps, towards 0.12 eV/Å. Atoms tagged 0 stayed where the potentials put them, and those tagged 2 moved as one body. The undoped stacks' and crystalline oxides' values were calculated beforehand in the DFT code, with the same PAW files. A threshold shift is the vacuum step of a blank, which is the same stack with a layer of HfO₂, less this stack's.", "check_against_measurements": "This method missed its check: for six elements, differences between mean shifts were 0.32 V off, where 0.25 was allowed and predicting no change gives 0.44. That supports a large change's direction, and not its size. The other quantities are unchecked. No measured shift was compared for Ga.", "limits": "There is no silicon channel, gate metal or fixed charge, and the layer was put at the interface by hand. The potentials have no explicit long-range electrostatics. PET-MAD's energies favour large dipoles more than r²SCAN's do, so it probably exaggerates differences between layers. The slab's free faces can set its gap. The melt's height is fixed by an assumed volume for each oxide, which the added thickness mostly repeats.", "note": "This is one small glass. Its step scatters from glass to glass by 0.6 to 1.2 V, depending on the layer, so only the mean of many is a prediction. A state's shares are as the DFT code divides it among the atoms, and another division would give other shares.", "zero_of_the_shifts": "The blank only adds HfO₂ to HfO₂, which should shift nothing, yet its vacuum step lies 0.26 ± 0.05 V from that of the stack with no layer, for an unknown cause. So the zero of these shifts is unsure by about that much, and those from the blank were mostly more negative than the measured ones. This layer's mean shift is negative from the blank and positive from the stack with no layer, so the calculation doesn't show which way it moves a threshold.", "threshold_shift_of_all_cells_V": {"mean": -0.257, "standard_error": 0.077, "cells": 128, "mean_from_the_stack_with_no_layer": 0.007}, "r2SCAN": {"vacuum_step_hafnia_less_silica_eV": -1.744, "slab_gap_eV": 4.005, "highest_filled_state_shares": {"O": 0.95, "Si": 0.03, "Hf": 0.0, "Mg": 0.01, "Ga": 0.0}, "lowest_empty_state_shares": {"O": 0.4, "Si": 0.0, "Hf": 0.6, "Mg": 0.0, "Ga": 0.0}, "threshold_shift_V": 0.392, "largest_force_left_eV_per_angstrom": 0.413, "dopants": {"Ga": {"effective_coordination_number": 4.22, "oxygen_bond_angstrom": 1.87, "share_of_its_oxygens_on_Si": 0.57, "share_of_its_oxygens_on_Hf": 0.29}, "Mg": {"effective_coordination_number": 3.93, "oxygen_bond_angstrom": 2.012, "share_of_its_oxygens_on_Si": 0.5, "share_of_its_oxygens_on_Hf": 0.44}}, "Si_O_Si_bridges": 42, "oxygens_on_one_Si": 12, "O_O_bonds": 0}, "structure_from_the_learned_potentials": {"cell_angstrom": [10.5, 10.5, 28.0], "elements": "O O O O Si O O Si O Si O Si O O O O O Si Si O O Si Si Si O Si O O O Si O O O Si Si O O O Si O Si O O Si O Si O O Si O O O O O Si O O O O O O Si O Si Si O O O Si O O Si O O Hf O O O O O Hf O Hf Hf O O O Hf Hf O Hf Hf O O Hf Hf O O O O O O O O O Hf O O Hf Hf O O O O O O O Hf O O O Hf Hf Hf O Hf Hf O O O Hf O O O Hf O O O Hf O Hf O Hf O Mg Ga Mg Mg O Ga Mg O Mg O O O O O Mg O O", "tags": "11101010110011101010101001111111010100000111000000000001100111001111000111221212221211212222211111112212122121221211212111211122221221122111212211111111111111111", "positions_angstrom": [[4.134, 7.585, 15.19], [7.695, 7.888, 9.893], [9.811, 5.486, 13.993], [5.884, 2.443, 5.477], [3.055, 2.694, 11.553], [0.564, 1.267, 5.392], [9.823, 0.333, 11.225], [8.22, 1.629, 8.277], [9.195, 6.019, 8.998], [4.361, 4.967, 10.345], [4.979, 0.571, 7.243], [3.121, 4.092, 7.66], [8.347, 8.902, 12.193], [1.435, 6.428, 8.975], [0.425, 4.937, 10.821], [8.508, 2.124, 5.238], [0.526, 1.907, 9.67], [9.2, 8.319, 5.854], [2.517, 7.503, 8.395], [8.0, 7.351, 5.248], [4.705, 8.908, 11.654], [5.835, 0.018, 8.496], [9.313, 10.153, 12.578], [1.862, 1.843, 8.754], [3.276, 1.653, 5.608], [4.591, 8.205, 10.255], [8.492, 2.105, 9.771], [3.493, 4.901, 8.995], [10.166, 7.477, 10.824], [2.322, 1.535, 14.325], [8.112, 6.283, 12.064], [3.346, 4.308, 11.508], [7.012, 6.582, 7.525], [8.603, 7.617, 11.243], [3.934, 6.487, 6.147], [3.066, 8.334, 9.651], [9.583, 1.3, 7.474], [5.411, 6.386, 5.453], [4.66, 1.943, 6.427], [0.157, 7.94, 5.205], [6.974, 6.236, 5.924], [2.053, 2.416, 12.829], [2.89, 2.084, 10.016], [8.239, 5.671, 13.573], [1.915, 0.639, 7.663], [9.534, 1.0, 5.871], [1.792, 3.168, 7.792], [2.84, 7.321, 5.288], [8.152, 7.243, 8.486], [7.395, 0.229, 8.089], [2.162, 9.77, 5.402], [4.149, 7.168, 7.589], [7.429, 4.682, 5.606], [3.195, 5.057, 6.372], [1.643, 8.293, 5.785], [5.639, 1.162, 9.675], [4.841, 6.524, 10.481], [9.048, 9.944, 5.603], [7.467, 2.858, 7.519], [6.887, 2.036, 11.852], [5.526, 3.804, 10.365], [9.803, 1.855, 10.684], [4.41, 3.12, 7.516], [1.981, 0.748, 6.017], [5.699, 2.246, 10.857], [7.188, 6.466, 14.533], [5.456, 9.065, 9.085], [4.419, 1.848, 11.91], [7.337, 3.072, 5.911], [9.196, 7.953, 7.457], [1.437, 8.235, 7.382], [0.09, 6.154, 9.874], [7.886, 9.063, 15.125], [4.06, 3.416, 19.035], [2.276, 0.516, 22.367], [0.523, 6.914, 22.791], [10.015, 0.131, 16.756], [2.279, 9.762, 20.783], [0.601, 8.546, 19.175], [5.777, 9.77, 20.779], [9.275, 0.517, 22.365], [5.776, 7.242, 20.98], [9.479, 9.706, 18.611], [5.776, 0.519, 22.363], [9.291, 8.136, 17.213], [7.37, 3.366, 19.075], [5.776, 1.992, 20.973], [7.326, 2.068, 17.416], [7.527, 8.356, 21.263], [7.527, 4.474, 22.736], [5.776, 5.769, 22.368], [0.528, 3.102, 21.265], [4.027, 4.473, 22.74], [0.499, 0.584, 18.918], [9.853, 9.171, 15.41], [0.638, 1.89, 17.307], [7.517, 5.862, 19.031], [5.405, 1.048, 17.745], [7.78, 0.458, 18.507], [2.614, 0.973, 17.625], [0.526, 4.472, 22.736], [9.277, 7.238, 20.97], [5.57, 9.959, 14.132], [7.529, 6.916, 22.79], [7.577, 8.555, 19.159], [7.527, 3.106, 21.262], [2.276, 7.235, 20.977], [5.808, 3.555, 16.954], [4.025, 8.354, 21.267], [9.234, 4.539, 18.548], [7.526, 9.724, 22.738], [0.525, 9.721, 22.734], [2.56, 8.74, 16.998], [2.276, 1.985, 20.975], [2.689, 10.493, 13.944], [4.102, 8.88, 19.073], [4.024, 6.915, 22.795], [5.676, 4.774, 18.654], [9.277, 1.988, 20.975], [0.516, 3.345, 19.148], [5.848, 6.087, 17.022], [2.094, 4.706, 18.65], [4.026, 3.105, 21.265], [3.948, 2.362, 17.039], [3.718, 5.95, 18.387], [2.164, 9.774, 18.663], [2.276, 5.765, 22.368], [5.776, 4.52, 20.781], [4.026, 1.665, 22.791], [4.028, 9.723, 22.74], [5.972, 9.896, 18.707], [7.525, 1.666, 22.788], [9.274, 9.765, 20.78], [2.186, 3.486, 17.1], [7.551, 7.183, 17.542], [9.277, 4.515, 20.779], [0.526, 1.663, 22.794], [9.272, 2.867, 17.317], [4.193, 7.55, 17.149], [0.708, 7.745, 15.282], [9.276, 5.768, 22.362], [0.442, 5.602, 17.913], [0.527, 8.351, 21.262], [2.278, 4.514, 20.784], [0.256, 4.395, 12.574], [8.096, 2.562, 13.028], [10.325, 6.17, 16.014], [2.452, 8.688, 14.949], [3.634, 2.178, 15.088], [7.083, 0.175, 14.653], [5.992, 8.09, 14.492], [7.237, 1.753, 15.5], [4.339, 10.395, 12.772], [7.61, 4.133, 13.827], [1.032, 1.764, 15.268], [10.456, 9.695, 13.575], [9.678, 2.818, 12.021], [8.539, 5.466, 16.751], [6.796, 4.842, 15.666], [8.444, 0.76, 13.454], [5.962, 8.609, 17.163]]}, "structure_after_r2SCAN": {"cell_angstrom": [10.5, 10.5, 28.0], "elements": "O O O O Si O O Si O Si O Si O O O O O Si Si O O Si Si Si O Si O O O Si O O O Si Si O O O Si O Si O O Si O Si O O Si O O O O O Si O O O O O O Si O Si Si O O O Si O O Si O O Hf O O O O O Hf O Hf Hf O O O Hf Hf O Hf Hf O O Hf Hf O O O O O O O O O Hf O O Hf Hf O O O O O O O Hf O O O Hf Hf Hf O Hf Hf O O O Hf O O O Hf O O O Hf O Hf O Hf O Mg Ga Mg Mg O Ga Mg O Mg O O O O O Mg O O", "tags": "11101010110011101010101001111111010100000111000000000001100111001111000111221212221211212222211111112212122121221211212111211122221221122111212211111111111111111", "positions_angstrom": [[4.11, 7.643, 14.747], [7.79, 7.956, 9.873], [9.876, 5.486, 13.676], [5.884, 2.443, 5.477], [3.157, 2.8, 11.413], [0.564, 1.267, 5.392], [9.763, 0.183, 11.05], [8.22, 1.629, 8.277], [9.191, 5.991, 8.951], [4.546, 4.956, 10.248], [4.979, 0.571, 7.243], [3.121, 4.092, 7.66], [8.593, 8.629, 12.22], [1.48, 6.302, 8.83], [0.47, 4.763, 10.652], [8.508, 2.124, 5.238], [0.579, 1.839, 9.734], [9.2, 8.319, 5.854], [2.53, 7.461, 8.37], [8.0, 7.351, 5.248], [4.787, 8.735, 11.699], [5.835, 0.018, 8.496], [9.483, 9.975, 12.434], [1.862, 1.843, 8.754], [3.276, 1.653, 5.608], [4.646, 8.127, 10.221], [8.51, 2.093, 9.77], [3.606, 4.916, 8.955], [10.336, 7.37, 10.697], [2.451, 1.733, 14.084], [8.238, 6.045, 11.677], [3.528, 4.387, 11.426], [7.012, 6.582, 7.525], [8.773, 7.472, 11.11], [3.934, 6.487, 6.147], [3.092, 8.203, 9.692], [9.583, 1.3, 7.474], [5.411, 6.386, 5.453], [4.66, 1.943, 6.427], [0.157, 7.94, 5.205], [6.974, 6.236, 5.924], [2.079, 2.602, 12.625], [2.97, 2.148, 9.921], [8.288, 5.589, 13.236], [1.915, 0.639, 7.663], [9.534, 1.0, 5.871], [1.792, 3.168, 7.792], [2.84, 7.321, 5.288], [8.152, 7.243, 8.486], [7.395, 0.229, 8.089], [2.162, 9.77, 5.402], [4.149, 7.168, 7.589], [7.429, 4.682, 5.606], [3.195, 5.057, 6.372], [1.643, 8.293, 5.785], [5.68, 1.123, 9.716], [5.048, 6.502, 10.391], [9.048, 9.944, 5.603], [7.467, 2.858, 7.519], [6.951, 1.936, 11.922], [5.705, 3.788, 10.303], [9.797, 1.757, 10.687], [4.41, 3.12, 7.516], [1.981, 0.748, 6.017], [5.837, 2.248, 10.864], [7.131, 6.532, 13.932], [5.448, 9.068, 9.096], [4.48, 1.926, 11.837], [7.337, 3.072, 5.911], [9.196, 7.953, 7.457], [1.437, 8.235, 7.382], [0.145, 6.018, 9.751], [8.092, 8.908, 15.188], [4.226, 3.767, 18.667], [2.444, 0.866, 21.99], [0.691, 7.265, 22.414], [10.245, 0.352, 16.43], [2.447, 10.113, 20.406], [0.809, 8.882, 18.834], [5.945, 10.12, 20.402], [9.443, 0.867, 21.988], [5.944, 7.593, 20.603], [9.646, 10.025, 18.292], [5.944, 0.87, 21.987], [9.59, 8.367, 17.087], [7.528, 3.678, 18.681], [5.944, 2.343, 20.597], [7.492, 2.372, 17.02], [7.695, 8.707, 20.886], [7.695, 4.824, 22.359], [5.944, 6.119, 21.991], [0.696, 3.452, 20.888], [4.195, 4.824, 22.363], [0.653, 0.918, 18.607], [10.066, 9.267, 15.226], [0.788, 2.203, 17.021], [7.676, 6.205, 18.582], [5.572, 1.392, 17.399], [7.94, 0.774, 18.085], [2.775, 1.326, 17.34], [0.694, 4.822, 22.36], [9.445, 7.588, 20.594], [5.731, 9.861, 13.87], [7.697, 7.267, 22.413], [7.69, 8.89, 18.762], [7.695, 3.457, 20.886], [2.444, 7.585, 20.6], [5.979, 3.857, 16.572], [4.193, 8.705, 20.89], [9.339, 4.91, 18.14], [7.694, 10.075, 22.361], [0.693, 10.072, 22.357], [2.74, 9.108, 16.565], [2.444, 2.336, 20.599], [2.829, 10.699, 13.684], [4.24, 9.21, 18.725], [4.192, 7.265, 22.418], [5.866, 5.134, 18.273], [9.445, 2.338, 20.599], [0.668, 3.666, 18.778], [5.993, 6.438, 16.629], [2.239, 5.039, 18.266], [4.194, 3.456, 20.888], [4.099, 2.685, 16.724], [3.856, 6.288, 17.975], [2.342, 10.081, 18.282], [2.444, 6.116, 21.992], [5.944, 4.871, 20.404], [4.194, 2.015, 22.414], [4.196, 10.074, 22.363], [6.099, 10.217, 18.336], [7.693, 2.017, 22.412], [9.442, 10.116, 20.403], [2.34, 3.808, 16.732], [7.716, 7.631, 17.025], [9.445, 4.865, 20.402], [0.694, 2.014, 22.418], [9.406, 3.195, 16.901], [4.329, 7.845, 16.685], [0.853, 7.805, 15.049], [9.444, 6.118, 21.986], [0.572, 5.859, 17.494], [0.695, 8.702, 20.885], [2.446, 4.864, 20.407], [0.329, 4.176, 12.421], [8.107, 2.343, 13.242], [10.47, 6.168, 15.527], [2.491, 8.834, 14.529], [3.78, 2.393, 14.783], [7.208, -0.074, 14.599], [5.665, 7.921, 13.479], [7.397, 1.729, 15.101], [4.492, 10.511, 12.605], [7.695, 4.114, 13.704], [1.168, 2.021, 15.001], [10.749, 9.658, 13.338], [9.684, 2.615, 12.08], [8.639, 5.814, 16.308], [6.836, 5.163, 15.317], [8.581, 0.452, 13.394], [6.02, 8.981, 16.786]]}, "run_times": ["melt and quench of 2 cells with the learned potential PET-MAD, 64 runs (161 atoms): 2,047 to 5,762 s each on 4 vCPUs (AMD EPYC, Intel Xeon).", "r²SCAN relaxation, 128 runs (161 atoms): 95 to 1,109 s each on 16 vCPUs (AMD EPYC, Intel Xeon).", "HSE06 single point, 4 runs (161 atoms): 437 to 727 s each on 16 vCPUs (AMD EPYC, Intel Xeon)."]}